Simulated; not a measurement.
{"formula": "Na4GeO4", "space_group": "P-1", "property": "point defect", "of": {"defect": "Yb on Na's site", "site": ["Na", "2i", 0.2593, 0.2432, 0.013]}, "method": {"name": "HSE06 supercell at one k-point, with the atoms held where r²SCAN left them after a search in PBEsol, and corrected for its size", "program": "VASP 6.6.1, with our DFT code for the band gap and the permittivities, and pydefect 0.10.1 for the correction", "known_error": "Levels of a 4f shell weren't checked against measurement, but in r²SCAN Eu's lay 1.1 and 2.9 eV nearer the valence band, in two crystals, than an empirical model of spectra puts them."}, "notes": ["Only the nearest neighbours are listed, so longer bonds may be left out.", "The remaining notes are on the crystal's structure and ground state.", "The gap in r²SCAN is typically 20 to 30% too narrow, by our tests."], "caution": "Some of these results are doubtful; see the notes after them.", "structure": {"cell": {"a": 5.664, "b": 5.673, "c": 8.563, "alpha": 81.3, "beta": 71.41, "gamma": 68.08}, "sites": [["Na", "2i", 0.0197, 0.2661, 0.4353], ["Na", "2i", 0.1065, 0.7288, 0.1792], ["Na", "2i", 0.2593, 0.2432, 0.013], ["Na", "2i", 0.4483, 0.2399, 0.6038], ["Ge", "2i", 0.343, 0.721, 0.755], ["O", "2i", 0.1401, 0.5305, 0.8047], ["O", "2i", 0.2042, 0.9741, 0.6239], ["O", "2i", 0.3373, 0.4702, 0.3613], ["O", "2i", 0.3518, 0.846, 0.9273]], "relaxed_in": "r²SCAN", "starting_structure": "a calculated one from the Materials Project"}, "values": {"host_band_gap_eV": 4.66, "stable_charges": [2, 1, 0], "further_charges_may_be_stable": true, "transition_levels": [{"charges": "+2/+1", "above_valence_band_eV": 2.69, "below_conduction_band_eV": 1.97}, {"charges": "+1/0", "above_valence_band_eV": null, "below_conduction_band_eV": null}]}, "ground_state": {"method": "r²SCAN", "program": "our DFT code", "energy_above_hull_meV_per_atom": 0, "magnetic_order": "none"}, "notes_on_the_results": {"notes": ["Charges from +2 to −1 were calculated, in a supercell of 72 atoms whose images lie 10.6 Å apart. There, at one mean-value k-point, away from Γ, VASP relaxed twelve defect structures with PBEsol, and then, with r²SCAN, the best at each charge that the defect held. A relaxation stops, often at its first step in the second functional, once it is predicted to gain under 4 meV more in the first or 8 meV in the second, and that gain is counted. One that runs out of steps may have up to 50 meV left. The size correction (after Kumagai and Oba) uses a static permittivity of 5.8 to 7.2 by axis. Of three sites it is on the one that is lowest at a charge of +1, by 0.01 and 0.26 eV in PBEsol. Its other charges were started only there, and on another site its levels may differ. Of the four sites that Na has, only three were calculated.", "VASP then ran HSE06 on four of the defect's structures and on the perfect cell, with the atoms held. Those are the states that were stable in r²SCAN or might become so, and the hybrid hasn't tested any other charge. The valence-band top is the perfect cell's highest level, moved by r²SCAN's step from its k-point to the true top, and the gap of 4.7 eV is HSE06's by our DFT code.", "As the Fermi level rises through the gap, the defect's charge goes from +2 to +1, then 0. (+2/+1) lies 2.69 eV above the valence-band top and 1.97 eV below the conduction-band bottom. (+1/0) isn't settled: at a charge of 0, not every starting structure settled in the search for a distortion that traps its electron. It isn't known whether the defect can turn negative.", "Counting from the valence-band top, the study from r²SCAN's energies, in the same gap, has (+2/+1) at 2.07 eV; (+1/0) not settled.", "At a charge of +1, it has 4 O at 2.22 to 2.25 Å, where Na had 4 O at 2.27 to 2.32 Å. At a charge of +2, with one unpaired electron and 100% of the atoms' spin on one Yb, it has 4 O at 2.11 to 2.14 Å, where Na had 4 O at 2.27 to 2.32 Å.", "In HSE06 some of the charge is in a band at a charge of 0 and −1, so those are left out.", "At a charge of +2 at least one starting structure didn't settle, or rearranged the whole cell, and is left out. Where Yb has a partly filled d or f shell, its levels are less sure, since its structures and spins are r²SCAN's, and a hybrid too can misplace such a shell. Spin–orbit coupling is left out, though it is strong in the f shell of Yb.", "These further numbers aren't settled. A state at a charge of 0 isn't counted, since some of the charge is in a band. If it is counted, then by HSE06's own states, at +2, +1, 0 and −1, (+1/0) lies 0.07 eV inside the conduction band. The energy of so spread an electron depends on the cell. At its one k-point, the perfect crystal's lowest empty level lies 0.55 eV above the conduction-band bottom, and the electron gains up to 0.14 eV by exchange with itself.", "HSE06 often makes so wide a gap too narrow, by a few tenths of an eV or, in the widest, by over 2 eV, so levels may lie further from one edge or both than is given, and one just inside the true gap may be missed."]}, "run_times": {"this_property": ["Our DFT code, r²SCAN single point (18 atoms, 48 k-points): 15 s on 4 vCPUs (AMD EPYC).", "Our DFT code, HSE06 single point with band energies (18 atoms, 24 k-points, bands at 2 k-points): 78 s on 16 vCPUs (AMD EPYC).", "Our DFT code, r²SCAN single point with band energies (18 atoms, 75 k-points, bands at 4 k-points): 7 s on 16 vCPUs (AMD EPYC).", "Our DFT code, r²SCAN DFPT Γ-point phonons, permittivity and Born charges with their ground state (18 atoms, 48 k-points, further k-points of its own for the field's response): 52 s on 16 vCPUs (AMD EPYC).", "pydefect, finite-size charge corrections, 17 runs: 2 to 3 s each on 4 vCPUs, summing to 39 s.", "Its runs, timed or not, include those on the perfect crystal, and the semilocal search for the defect's structures."]}}